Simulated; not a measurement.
{"formula": "Rb6GeF12", "space_group": "R-3", "property": "magnetic ordering temperature, exchange couplings and magnons", "method": {"name": "r²SCAN linear response, with a classical Monte Carlo", "program": "The DFT code and UppASD 6.0.2", "known_error": "Our tests had too few crystals with such spins to give its error, but a weak ferromagnet's temperature can be over ten times too high."}, "notes": ["These values belong to the calculated collinear order, which may well not be the real one, and another order would have others.", "The spins are turned slightly, with all the electrons free to relax, and the energy is mapped on E = −Σ J e·e over pairs of unit vectors, so a positive J favours parallel spins.", "The response is on a k-mesh of 250 points, with 202 empty bands and a smearing of 0.1 eV.", "The Curie–Weiss temperature is much rougher than an ordering temperature, and can have the wrong sign where couplings compete.", "An element's sites are numbered as they come in the structure.", "The remaining notes are on the crystal's structure and ground state.", "r²SCAN can give a metal moments that are too large, or that the real one lacks, and can choose the wrong order."], "caution": "Some of these results are doubtful; see the notes after them.", "structure": {"cell": {"a": 11.367, "c": 10.805}, "sites": [["Rb", "18f", 0.0688, 0.4833, 0.325], ["Ge", "3a", 0, 0, 0], ["F", "18f", 0.0367, 0.1455, 0.9047], ["F", "18f", 0.0812, 0.26, 0.402]], "relaxed_in": "r²SCAN", "starting_structure": "a calculated one from the Alexandria database"}, "values": {"curie_temperature_K": null}, "ground_state": {"method": "r²SCAN", "program": "dft", "energy_above_hull_meV_per_atom": 79, "magnetic_order": "ferromagnetic", "kind_of_order_is_decided_in_this_method": false}, "notes_on_the_results": {"notes": ["None of the figures below is given as a value, since its spins lie on molecules or small clusters, whose atoms turn together, and the model takes each atom for a spin of its own.", "No d or f shell in it has a moment of over 0.25 μB, so the model takes the atoms with the largest moments for its spins. Such moments needn't act as rigid spins, so its temperatures may be far off.", "An oxide or a halide without a gap is often a false metal, whose couplings can be far from the real crystal's.", "In this calculation it is a metal. Its spins are F2 0.33 μB, with what they induce around them.", "The chief couplings in meV, each with the first atom's number of such neighbours: F2–F2 +124.5 (1 at 2.35 Å), +1.5 (2 at 3.37 Å), −0.6 (2 at 4.46 Å).", "All of one atom's couplings add up to: F2 +127 meV. The model fades them out between 7 and 14 Å, and each sum is of the faded ones, though the chief couplings are given whole.", "In the model this order is stable against every small turn, so no spiral, canting or other order lies lower.", "In a classical Monte Carlo (UppASD) it is disordered even at a twenty-fifth of the 491 K of mean field, so no ordering temperature or magnons are given. Its couplings of over a twentieth of the strongest join the spins only into small groups. The Curie–Weiss temperature is +491 K.", "The remaining notes are on the crystal's structure and ground state.", "The magnetic order is undecided, since the lowest states are too close to rank with confidence.", "The ground state's Fermi level lies less than 0.1 eV above a gap of about 1.1 eV, with 1 electron between them for every 19 atoms, and less than 0.1 eV below a gap of about 5.2 eV, with 2 holes between them for every 19 atoms. The crystal's carriers and moments are those of holes in its anions' p bands. A functional without exact exchange spreads such holes too far, and so can a hybrid on the same symmetric structure. A real crystal would probably trap them, on single anions or in bonds between two, and not be a magnetic metal."]}, "run_times": {"this_property": ["r²SCAN single point (19 atoms, 54 k-points, spin-polarised, light settings): 8 s on 16 vCPUs (Intel Xeon).", "r²SCAN single point with exchange couplings (19 atoms, 250 k-points, spin-polarised): 36 min on 16 vCPUs (Intel Xeon).", "UppASD, classical Heisenberg Monte Carlo temperature scan with the model's ground state and spin waves (6 spins and 507 couplings per cell, supercells of some thousands of spins): 10 s on 16 vCPUs (AMD EPYC).", "Together these used 9.7 vCPU-hours."]}}